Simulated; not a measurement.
{"layers_of": "Al", "formula": "Al", "series": "Only the coverage changes.", "face": "Ru(10-11)", "about": "Part of a network of reactions for the thermal atomic layer deposition of Ru on itself. The slab was cut from the crystal at rev-vdW-DF2's lattice (a = 2.711, c = 4.276 Å), and is 6.5 Å thick, with its lowest 50% of atoms held. In rev-vdW-DF2 its surface energy is 10% above that of the lowest face that was tried, (0001). In rev-vdW-DF2's tests of this slab with Cl, CO and an adatom, a finer k-mesh than the energies' moved an energy of adsorption by up to 0.02 eV (1.0%), a wider cell (where the site was the same) by 0.008 eV (0.4%), and more held layers by 0.09 eV (4.8%), where the percentages are of those energies' mean size.", "method": "Plane-wave PAW DFT in our DFT code. rev-vdW-DF2 made the structures and vibrations, from starts that learned potentials proposed, and r²SCAN+rVV10, optB88-vdW and RPBE are single points on those structures. optB88-vdW is close kin to rev-vdW-DF2, so their agreement shows little. RPBE has no dispersion, so it binds large fragments too weakly, to the slab and to each other. A star marks what is adsorbed. Energies are electronic, with no zero-point energy unless they say so. PET-MAD ran with D3 dispersion. The slab is Ru56, with its lowest 28 atoms held, in a cell of 0.93 nm² by 22.5 Å, with a dipole correction. Its k-mesh is 2×2 shifted for structures and 3×3 for energies, which are extrapolated from a Gaussian smearing of 0.2 eV. Each energy had a search for lower electronic states. rev-vdW-DF2's also tested for a magnet, and the other methods have spin only where it found one. Each layer is the lowest that was found with every copy whole and touching the slab, and with no atom of the slab over about 1.8 Å from its site. It has to repeat with the cell, so an order that doesn't fit is missed. Copies may not come within bonding distance, of about 1.25 single bonds, except by metal, Si or B atoms, or as bare P. Nothing here tests a layer against breaking up, or against a compound of the film.", "known_errors": ["Against 9 binding energies of H, O and small molecules on Ru, Rh and Ir, derived from measurements, the mean absolute error was 0.33 eV (29% of the mean size) in rev-vdW-DF2, 0.49 (43%) in r²SCAN+rVV10, 0.33 (29%) in optB88-vdW and 0.29 (25%) in RPBE. In rev-vdW-DF2, all of them were too strong. RPBE's error is mostly that of NH₃ and two alkanes, which it binds too weakly or not at all. In rev-vdW-DF2, 7 differences between them of over 0.2 eV (0.61 on average) were 25% off, and 100% had the right sign. So rev-vdW-DF2 missed our pass mark (0.2 eV and 25%, with differences under 50% off and 85% right in sign). Trends between faces are barely tested. No measured case had a halogen, a precursor or a large ligand, or was on Mo or a compound.", "Against the 7 densest layers seen in vacuum on Ru and Rh, the mean absolute error was 0.10 of a layer (17% of the mean size) in rev-vdW-DF2, 0.14 (23%) in r²SCAN+rVV10, 0.10 (17%) in optB88-vdW and 0.08 (14%) in RPBE. Ours end where one more molecule binds by under 30 kT, partly at assumed temperatures, and Cl's and Br's were 56% and 31% too dense in rev-vdW-DF2, though slow sticking may limit the measured ones. Against 2 measured falls of binding with coverage on Ru, the mean absolute error was 0.18 eV (41% of the mean size) in rev-vdW-DF2, 0.15 (34%) in r²SCAN+rVV10, 0.18 (40%) in optB88-vdW and 0.07 (16%) in RPBE. So rev-vdW-DF2 met our pass mark (20% in the layers, and 0.2 eV and 50% in the falls). No measured case was of a large ligand, or on Mo or a compound.", "For 42 random fragments and faces, a search twice as long from another seed differed by 0.010 eV a copy on average over 216 counts (4% of their mean change with coverage), and 0.24 at worst, where no atom of the slab had moved by over 0.8 Å. Where one had, it was 0.037 eV a copy on average over 69 counts (11% of their mean change with coverage), and 0.23 at worst.", "In 54 random cases with no spin in the narrower cells, VASP's r²SCAN+rVV10 gave the changes in a copy's mean energy with coverage within 0.011 eV of this program's on average (2.4% of their mean size), and 0.05 eV at worst."], "search": "At each count the learned potential PET-MAD began 64 to 80 relaxations, of ordered and random arrangements and of changes to the lowest. Another learned potential also ranked the lowest, with short anneals. DFT relaxed up to 4 of each count, and a lower one may exist.", "reaction": "Al(solid) → Al*", "how_to_read": "A further copy's energy is the mean for those added since the row before. Structures have z from the clean slab's highest atom. Only the last listed copy vibrates, with everything else still, and it needn't be a typical one.", "clean_face_in_rev-vdW-DF2": {"sides_Å": [[9.76, 0.0], [-4.88, 9.49]], "repeats_of_its_smallest_cell": 7, "work_function_eV": 5.2, "highest_atoms_Å": "Ru 1.23 8.14 -2.28; Ru 1.23 5.43 -2.28; Ru 6.10 6.79 -2.28; Ru 1.23 2.72 -2.28; Ru 6.10 4.07 -2.28; Ru 1.23 0.01 -2.28; Ru 6.10 1.36 -2.28; Ru 3.48 6.78 -1.94; Ru 3.48 4.07 -1.94; Ru -1.40 5.43 -1.94; Ru 3.48 1.36 -1.94; Ru -1.40 2.72 -1.94; Ru -1.40 8.14 -1.94; Ru 8.35 0.00 -1.94; Ru 0.13 6.78 -0.28; Ru 0.13 4.07 -0.28; Ru 5.01 5.43 -0.28; Ru 0.13 1.36 -0.29; Ru 5.01 2.72 -0.28; Ru 5.01 8.14 -0.29; Ru 5.01 0.01 -0.28; Ru 2.35 8.14 0.00; Ru 2.35 5.43 0.00; Ru -2.53 6.78 0.00; Ru 2.35 2.72 0.00; Ru 7.22 4.07 0.00; Ru 2.35 0.01 0.00; Ru 7.22 1.36 0.00"}, "layers": [{"copies": 1, "per_nm²": 1.1, "each_further_copy_eV": {"rev-vdW-DF2": -1.5, "r²SCAN+rVV10": -1.55, "optB88-vdW": -1.52, "RPBE": -1.19, "range": "0.36 eV, 25% of their mean size (0.05 eV without RPBE)", "signs": "agree"}, "in_rev-vdW-DF2": {"copies_by_their_bonds": {"Al to 4 Ru": 1}, "bonds_to_the_slab_Å": {"Al–Ru": "2.50 to 2.53"}, "mean_bader_charge_e": 1.17, "work_function_eV": 4.91, "largest_move_of_a_slab_atom_Å": 0.07, "the_last_copy's_wavenumbers_cm-1": "220 230 283", "structure_Å": "Al -1.02 2.71 1.46"}}, {"copies": 4, "per_nm²": 4.3, "each_further_copy_eV": {"rev-vdW-DF2": -1.48, "r²SCAN+rVV10": -1.59, "optB88-vdW": -1.48, "RPBE": -1.24, "range": "0.35 eV, 24% of their mean size (0.11 eV without RPBE)", "signs": "agree"}, "mean_of_all_copies_eV": {"rev-vdW-DF2": -1.49, "r²SCAN+rVV10": -1.58, "optB88-vdW": -1.49, "RPBE": -1.22}, "in_rev-vdW-DF2": {"copies_by_their_bonds": {"Al to 4 Ru": 4}, "bonds_to_the_slab_Å": {"Al–Ru": "2.50 to 2.56"}, "to_the_nearest_other_copy_Å": "2.71 to 2.76", "contacts_of_bonding_length_between_copies": {"Al–Al": 3}, "mean_bader_charge_e": 1.12, "work_function_eV": 4.41, "largest_move_of_a_slab_atom_Å": 0.08, "the_last_copy's_wavenumbers_cm-1": "208 248 275", "structure_Å": "Al -1.00 5.38 1.51; Al 3.85 1.36 1.53; Al -1.02 8.14 1.53; Al 3.89 4.11 1.51"}}, {"copies": 7, "per_nm²": 7.6, "each_further_copy_eV": {"rev-vdW-DF2": -1.46, "r²SCAN+rVV10": -1.57, "optB88-vdW": -1.45, "RPBE": -1.22, "range": "0.35 eV, 25% of their mean size (0.12 eV without RPBE)", "signs": "agree"}, "mean_of_all_copies_eV": {"rev-vdW-DF2": -1.48, "r²SCAN+rVV10": -1.57, "optB88-vdW": -1.47, "RPBE": -1.22}, "in_rev-vdW-DF2": {"copies_by_their_bonds": {"Al to 4 Ru": 7}, "bonds_to_the_slab_Å": {"Al–Ru": "2.55 to 2.57"}, "to_the_nearest_other_copy_Å": "2.71", "contacts_of_bonding_length_between_copies": {"Al–Al": 7}, "mean_bader_charge_e": 1.05, "work_function_eV": 4.26, "largest_move_of_a_slab_atom_Å": 0.05, "the_last_copy's_wavenumbers_cm-1": "193 254 282", "structure_Å": "Al -0.97 5.42 1.57; Al -0.97 8.13 1.57; Al -0.97 2.71 1.57; Al 3.91 1.36 1.57; Al 3.91 4.07 1.57; Al 3.91 9.49 1.57; Al 3.91 6.78 1.57"}}, {"copies": 9, "per_nm²": 9.7, "each_further_copy_eV": {"rev-vdW-DF2": -0.95, "r²SCAN+rVV10": -1.03, "optB88-vdW": -0.92, "RPBE": -0.84, "range": "0.19 eV, 20% of their mean size (0.11 eV without RPBE)", "signs": "agree"}, "mean_of_all_copies_eV": {"rev-vdW-DF2": -1.36, "r²SCAN+rVV10": -1.45, "optB88-vdW": -1.35, "RPBE": -1.14}, "in_rev-vdW-DF2": {"copies_by_their_bonds": {"Al to 4 Ru": 7, "Al to 3 Ru": 2}, "bonds_to_the_slab_Å": {"Al–Ru": "2.52 to 2.68"}, "to_the_nearest_other_copy_Å": "2.68 to 2.73", "contacts_of_bonding_length_between_copies": {"Al–Al": 14}, "mean_bader_charge_e": 0.98, "work_function_eV": 4.38, "largest_move_of_a_slab_atom_Å": 0.08, "the_last_copy_is_bonded": "Al to 3 Ru", "the_last_copy's_wavenumbers_cm-1": "184 236 253", "structure_Å": "Al -0.81 5.41 1.61; Al -0.82 8.15 1.61; Al -0.94 2.69 1.58; Al 3.94 1.38 1.58; Al 3.83 4.06 1.63; Al 8.71 0.01 1.63; Al 3.80 6.78 1.64; Al 6.19 5.38 2.02; Al -3.57 8.18 2.02"}}, {"copies": 11, "per_nm²": 11.9, "each_further_copy_eV": {"rev-vdW-DF2": -1.0, "r²SCAN+rVV10": -1.12, "optB88-vdW": -0.96, "RPBE": -0.9, "range": "0.22 eV, 22% of their mean size (0.16 eV without RPBE)", "signs": "agree"}, "mean_of_all_copies_eV": {"rev-vdW-DF2": -1.3, "r²SCAN+rVV10": -1.39, "optB88-vdW": -1.28, "RPBE": -1.1}, "in_rev-vdW-DF2": {"copies_by_their_bonds": {"Al to 4 Ru": 7, "Al to 3 Ru": 4}, "bonds_to_the_slab_Å": {"Al–Ru": "2.51 to 2.73"}, "to_the_nearest_other_copy_Å": "2.63 to 2.70", "contacts_of_bonding_length_between_copies": {"Al–Al": 22}, "mean_bader_charge_e": 0.92, "work_function_eV": 4.46, "largest_move_of_a_slab_atom_Å": 0.11, "the_last_copy_is_bonded": "Al to 3 Ru", "the_last_copy's_wavenumbers_cm-1": "196 232 271", "structure_Å": "Al 9.06 0.02 1.63; Al -1.08 8.14 1.64; Al 6.20 5.44 2.06; Al 3.99 6.81 1.65; Al 3.76 1.36 1.63; Al -0.88 5.39 1.65; Al -0.69 2.70 1.63; Al 3.79 4.06 1.64; Al 1.29 9.49 2.05; Al 6.17 2.71 2.05; Al 1.33 6.76 2.07"}}, {"copies": 14, "per_nm²": 15.1, "each_further_copy_eV": {"rev-vdW-DF2": -0.83, "r²SCAN+rVV10": -1.02, "optB88-vdW": -0.77, "RPBE": -0.74, "range": "0.28 eV, 33% of their mean size (0.25 eV without RPBE)", "signs": "agree"}, "mean_of_all_copies_eV": {"rev-vdW-DF2": -1.2, "r²SCAN+rVV10": -1.31, "optB88-vdW": -1.17, "RPBE": -1.02}, "in_rev-vdW-DF2": {"copies_by_their_bonds": {"Al to 3 Ru": 7, "Al to 4 Ru": 7}, "bonds_to_the_slab_Å": {"Al–Ru": "2.57 to 2.67"}, "to_the_nearest_other_copy_Å": "2.65", "contacts_of_bonding_length_between_copies": {"Al–Al": 35}, "mean_bader_charge_e": 0.88, "work_function_eV": 4.44, "largest_move_of_a_slab_atom_Å": 0.11, "the_last_copy_is_bonded": "Al to 4 Ru", "the_last_copy's_wavenumbers_cm-1": "228 298 310", "structure_Å": "Al 1.31 1.36 2.11; Al 6.18 5.42 2.11; Al -0.92 5.42 1.63; Al -0.92 8.13 1.63; Al 1.31 9.49 2.11; Al 1.31 4.07 2.11; Al 6.18 2.71 2.11; Al 3.95 6.78 1.63; Al 8.83 0.00 1.63; Al 1.31 6.78 2.11; Al 3.95 4.07 1.63; Al -0.93 2.71 1.63; Al -3.57 8.13 2.11; Al 3.95 1.36 1.63"}}], "denser_layers": "With 15 copies PET-MAD's relaxations left no such layer: a copy rose out of contact with the slab (32 starts). DFT didn't try that count. So the last row is where the search ended, and a real layer may saturate before or after it.", "whether_the_methods_agree_on_further_copies": {"margin_eV": 0.05, "on_each_member's_sign": {"agree": 6, "disagree": 0}, "on_each_pair's_order": {"agree": 10, "disagree": 0, "too_close_to_tell": 5}}, "run_times": ["a search for a fragment's layers with the learned potential PET-MAD (77 atoms): 1,069 s on 16 vCPUs (Intel Xeon).", "anneals by molecular dynamics, and relaxations with a learned potential, and not DFT, 6 runs (57 to 70 atoms): 87 to 231 s each on one shared H100.", "relaxations with a learned potential, and not DFT, 6 runs (57 to 70 atoms): 1 s each on one shared H100.", "rev-vdW-DF2 relaxation of a slab in our DFT code, 19 runs (56 to 70 atoms): 27 to 133 s each on 16 vCPUs (AMD EPYC, Intel Xeon).", "rev-vdW-DF2 single point on a slab in our DFT code, with a search for lower electronic states, 8 runs (56 to 70 atoms): 19 to 968 s each on 16 vCPUs (AMD EPYC, Intel Xeon).", "r²SCAN+rVV10 single point on a slab in our DFT code, with a search for lower electronic states, 7 runs (56 to 70 atoms): 125 to 386 s each on 16 vCPUs (AMD EPYC, Intel Xeon).", "optB88-vdW single point on a slab in our DFT code, with a search for lower electronic states, 7 runs (56 to 70 atoms): 32 to 118 s each on 16 vCPUs (AMD EPYC, Intel Xeon).", "RPBE single point on a slab in our DFT code, with a search for lower electronic states, 7 runs (56 to 70 atoms): 21 to 65 s each on 16 vCPUs (AMD EPYC, Intel Xeon).", "rev-vdW-DF2 force constants of an adsorbate by finite differences in our DFT code, 6 runs (57 to 70 atoms): 53 to 246 s each on 16 vCPUs (AMD EPYC, Intel Xeon)."]}